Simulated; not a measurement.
{"formula": "CaLa2Te4", "space_group": "I-42d", "property": "orbital make-up of the electronic states", "method": {"name": "r²SCAN+rVV10, with Löwdin's projections of the states", "program": "our DFT code", "known_error": "In our tests on 61 crystals, our DFT code and VASP agreed within 0.05 eV on a centre and 1 point on a share nine times in ten, but another choice of orbitals often changes a share by 10 to 60% of itself, and typically moves a centre by 0.1 eV, or by 0.3 for an early metal's d and 0.7 for a metal's p."}, "notes": ["Our DFT code projects the states on free atoms' orbitals, made orthogonal by Löwdin's method, and our own script averages over energy, so counts and shares are approximate.", "A shell's centre is the mean energy of the middle 80% of its filled states, over all its element's atoms, and its marks are the means around their 10% and 90% points. Its count includes its share of the bonds, so a formally empty shell has one too.", "Energies are from the valence-band top, and states are counted down to −12 eV, or −17 for La 5d, Te 5s and Te 5p. A shell may have gaps between its marks, so its centre is a mean and needn't be a level. Weight in a distant band can pull a mark far out, and the centre too.", "The shares of the highest filled and the lowest empty state are means over any states that are degenerate with them. Those within 0.3 eV can differ, since a flatter band nearby can outweigh that state.", "The rest of the states lies in shells that aren't named, such as most elements' outer s, or in no orbital, as between the atoms. Most metals' empty p shells aren't projected on, so their neighbours' counts and shares take in part of that weight.", "The empty d shell of Ca is projected on for the shares, and not for the counts.", "The d shells of Ca and La are wide enough to take in part of the neighbours' states, so their weight in the filled states can be too high.", "The f shell of La is empty in the free atom, so its count is mixed in from other states, and its weight in the filled states depends much on the projection.", "r²SCAN puts the empty f levels of La too low, so their share of the lowest empty states can be too high.", "These states are calculated without spin–orbit coupling, which would split Te 5p.", "The remaining notes are on the crystal's structure and ground state.", "The gap in r²SCAN+rVV10 is typically 20 to 30% too narrow, by our tests.", "With spin–orbit coupling a gap in r²SCAN+rVV10 is usually too narrow, so it needn't be nearer the real one than the gap without."], "values": {"filled_shells": {"La 5d": {"electrons_per_atom": 1.9, "centre_eV": null, "lower_mark_eV": null, "upper_mark_eV": -0.8}, "La 4f": {"electrons_per_atom": 0.2, "centre_eV": -1.19, "lower_mark_eV": -3.8, "upper_mark_eV": -0.3}, "Te 5s": {"electrons_per_atom": 1.7, "centre_eV": -10.35, "lower_mark_eV": -10.9, "upper_mark_eV": -9.4}, "Te 5p": {"electrons_per_atom": 4.7, "centre_eV": -1.99, "lower_mark_eV": -3.5, "upper_mark_eV": -0.6}}, "shares_within_0.3_eV_of_the_valence_band_top_percent": {"Te 5p": 83, "La 5d": 6, "La 4f": 5, "Ca 3d": 3, "the rest": 2}, "shares_within_0.3_eV_of_the_conduction_band_bottom_percent": {"La 5d": 63, "La 4f": 17, "Ca 3d": 7, "Te 5p": 5, "Te 5s": 1, "the rest": 6}, "shares_of_the_highest_filled_state_percent": {"Te 5p": 89, "La 4f": 5, "La 5d": 2, "Ca 3d": 1, "the rest": 2}, "shares_of_the_lowest_empty_state_percent": {"La 5d": 70, "Ca 3d": 10, "La 4f": 8, "Te 5p": 5, "the rest": 7}}, "structure": {"cell": {"a": 9.598, "c": 9.735}, "sites": [["Ca", "4a", 0, 0, 0], ["La", "8d", 0.3739, 0.25, 0.125], ["Te", "16e", 0.0738, 0.1798, 0.3021]], "relaxed_in": "r²SCAN+rVV10", "starting_structure": "a calculated one from the Materials Project"}, "ground_state": {"method": "r²SCAN+rVV10", "program": "our DFT code", "energy_above_hull_meV_per_atom": 19, "magnetic_order": "none"}, "notes_on_the_results": {"notes": ["Part of La 5d lies far down, among the s bands, which pull its lower mark down to −8.9 eV, and can pull its centre too, which comes out at −2.62 eV, so neither is given as a value."]}, "run_times": {"this_property": ["Our DFT code, r²SCAN+rVV10 single point with density of states, 2 runs (14 atoms, 4×4×4 k-mesh, 8×8×8 k-mesh for the density of states): 40 to 59 s each on 16 vCPUs (AMD EPYC).", "Of these, the runs added for the analysis of the shells (methods run: r²SCAN+rVV10) used 16 vCPU-minutes.", "Of these, the runs added for the analysis of the band edges (methods run: r²SCAN+rVV10) used 11 vCPU-minutes.", "A calculation may also rest on runs that weren't added for it."]}}